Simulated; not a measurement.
{"formula": "MgFeGaO4", "space_group": "Imma", "property": "altermagnetism and spin splitting", "method": {"name": "r²SCAN+U (U = 2.5 eV on Fe)", "program": "dft", "known_error": "Its classing of a given order agreed with a second analysis for all 137 antiferromagnets in our tests, so it is as sure as the calculated order and structure."}, "notes": ["The remaining notes are on the crystal's structure and ground state.", "In our tests on oxides, the gap in r²SCAN with a U missed measured ones by 0.5 eV on average, and was about as often too wide as too narrow.", "r²SCAN+U can choose the wrong magnetic order, or give one to a crystal that really has none."], "values": {"is_altermagnet": false, "largest_spin_moment_within_a_sphere_μB": 4.03, "best_other_order_less_best_altermagnet_meV_per_magnetic_atom": -18}, "structure": {"cell": {"a": 5.948, "b": 5.929, "c": 8.426}, "sites": [["Mg", "4e", 0, 0.25, 0.6259], ["Fe", "4c", 0.25, 0.25, 0.25], ["Ga", "4a", 0, 0, 0], ["O", "8h", 0, 0.0182, 0.2367], ["O", "8i", 0.226, 0.25, 0.0084]], "relaxed_in": "r²SCAN+U (U = 2.5 eV on Fe)", "starting_structure": "a calculated one, made by putting other elements into a structure from the Materials Project or the Crystallography Open Database and relaxing it with the learned potential PET-OMat"}, "ground_state": {"method": "r²SCAN+U", "program": "dft", "energy_above_hull_meV_per_atom": 38, "magnetic_order": "antiferromagnetic"}, "notes_on_the_results": {"notes": ["In the calculated order, spins are parallel out to 2.97 Å, and opposed in all of the Fe–Fe pairs at 5.15 Å and in none at 5.93 Å. The real crystal's pattern can be another.", "It isn't an altermagnet, since a translation takes one spin's atoms to the other's, which makes the two spins' bands the same at every k-point. Of the orders that were searched, the best altermagnet lies 18 meV per Fe higher. That compares the best order of each sort on the structure and k-points of the search's rougher runs, and so leaves out what each gains by relaxing."]}}